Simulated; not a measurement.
{"formula": "Ba2WO3F4", "space_group": "Cc", "property": "barrier to an ion's migration", "of": {"ion": "F", "charge": -1, "mechanism": "vacancy", "path": "the easiest"}, "method": {"name": "HSE06 in a supercell, on paths from nudged elastic bands in the learned potential PET-MAD", "program": "The DFT code, with UPET 0.3.1 and ASE 3.30 for the paths", "known_error": "In our tests on 21 barriers of charged defects in insulators, nearly all of them vacancies, HSE06 missed the measured one by 0.16 eV on average and was too low in 17, where r²SCAN missed by 0.13 eV."}, "notes": ["The barrier is the least energy, above the lowest form of one isolated vacancy, at which the hops that were found join into an endless path. The energy to make the vacancy, its binding to other defects, and zero-point motion are left out.", "The potential's own figures come from structures that the learned potential PET-MAD relaxed and DFT didn't. The potential was trained on r²SCAN, and has no notion of charge.", "HSE06 samples the supercell's whole zone with one special k-point.", "An element's sites are numbered in the order in which the structure lists them.", "The search follows a limited number of forms and hops, and can miss a lower path.", "Fixed settings of the search for hops, unless a run says otherwise: BFGS relaxes the defect's forms to 0.015 eV/Å or for 150 steps, whichever comes first. Each hop is first relaxed halfway along, in up to 5 of the roomiest ways past the atoms in between. Only hops that may bear on a barrier, and a few more, get a band, by one of those ways. Another way gets one only if its middle lies below that band's top, so a lower way can be missed. A band starts with 5 to 9 images between its ends, and has springs of 1 eV/Å² and the improved tangent. FIRE moves it to 0.3 eV/Å or for 25 steps, and then, with its top image climbing and looser limits for the others, to 0.04 eV/Å or for 80 steps. A band that passes a resting place is split there. A top image that hasn't settled is then moved on its own, by BFGS. A hop is given up if its ends relax to other places, if over 0.12 eV/Å is left on its top image, or if an atom jumps over 2.2 Å between images. In a larger cell BFGS relaxes each form and saddle to 0.01 eV/Å or for 110 steps, with a saddle kept from moving along its unstable mode, or along its band if none is found. It counts as lost there if its fastest atom's distance to one of its 4 nearest neighbours changes by over 0.3 Å. Any band still running 120 minutes into the search is stopped, and so is any relaxation at 180 minutes.", "Fixed settings of the denser bands in PET-MAD: up to 12 hops that still have no saddle, and may decide the easiest path or the barrier that was asked for, get such bands from two starts, and keep the lower. Those have 7 to 35 images between their ends, whatever number the run has set, and springs of 5 eV/Å². FIRE moves them whole for up to 250 steps, and only then do their top images climb, by BFGS. They are given up 220 minutes into the search, and in this potential the search's other two limits on time are 180 minutes longer than usual.", "Fixed settings of DFT's correction of a hop: it takes up to 10 quasi-Newton steps, which start from the potential's force constants and move no atom over 0.2 Å. They end once the next is predicted to change the energy by under 0.02 eV, or 0.06 after the last that is allowed, and that change is added. A saddle whose first forces reach 0.15 eV/Å (rms) is also tested by a step off it, if any step is left. HSE06 takes its own such steps after the semilocal functional's, from that one's geometry and force constants wherever it has settled the cell.", "The values leave out spin–orbit coupling.", "The remaining notes are on the crystal's structure and ground state.", "In a wide-gap oxide of Ti, V, Nb, Ta, Mo or W, the gap in r²SCAN is typically 0 to 15% below the measured edge of absorption, by our tests.", "With spin–orbit coupling a gap in r²SCAN is usually too narrow, so it needn't be nearer the real one than the gap without."], "caution": "Some of these results are doubtful; see the notes after them.", "structure": {"cell": {"a": 11.481, "b": 9.438, "c": 7.186, "beta": 126.06}, "sites": [["Ba", "4a", 0, 0.1181, 0], ["Ba", "4a", 0.2076, 0.3246, 0.6716], ["W", "4a", 0.3827, 0.031, 0.5483], ["O", "4a", 0.0583, 0.4077, 0.1783], ["O", "4a", 0.2833, 0.1835, 0.3929], ["O", "4a", 0.3674, 0.0607, 0.7919], ["F", "4a", 0.0022, 0.1507, 0.3785], ["F", "4a", 0.1886, 0.0834, 0.893], ["F", "4a", 0.32, 0.4628, 0.0567], ["F", "4a", 0.4619, 0.1664, 0.1905]], "relaxed_in": "r²SCAN", "starting_structure": "a calculated one from the Materials Project"}, "values": {"barrier_eV": 0.38, "path_crosses_the_crystal": "along c", "hops_calculated_in_DFT": [{"between": "F1 and F3", "length_Å": 3.21, "saddle_above_the_lowest_form_eV": 0.38}], "energy_above_the_lowest_form_eV": {"F1": 0.0, "F3": 0.05}, "neighbours_of_the_moving_ion": {"at_the_limiting_saddle": "2 Ba at 2.47 to 2.51 Å and 1 O at 3.25 Å", "nearest_other_atom_there": "F at 2.64 Å", "nearest_Ba_there_had_they_not_moved": "2.26 to 2.32 Å", "nearest_Ba_when_it_is_on_its_lattice_site": "4 at 2.61 to 2.76 Å"}, "by_the_learned_potential_alone": {"barrier_without_size_correction_eV": 0.41, "energies_along_the_limiting_hop_without_size_correction_eV": [0.0, 0.11, 0.29, 0.41, 0.35, 0.21, 0.11], "limiting_hop_bows_by_Å": 0.3}}, "ground_state": {"method": "r²SCAN", "program": "dft", "energy_above_hull_meV_per_atom": 0, "magnetic_order": "none"}, "notes_on_the_results": {"notes": ["The supercell has 60 atoms and repeats every 9.3 Å, with the crystal's lattice held. The vacancy is made by removing F⁻, against a uniform background charge, so no polaron goes with it. The lattice is r²SCAN's, and HSE06's own could give another barrier. The potential has no notion of charge, so its own energies may be those of another charge.", "As the potential relaxes it in this supercell, without DFT, the vacancy is lowest at F1. It is 0.10 eV higher at F3, 0.54 eV higher at F4 and 0.67 eV higher at F2.", "The path also needs 1 other kind of hop, with a lower saddle, which this calculation left to the potential.", "The barrier isn't corrected for the strain between the defect and its periodic copies, which is often worth 0.1 eV. The potential's correction, from a cell of 300 atoms (17.9 Å), wasn't applied, since its energies shift there against each other by up to 0.10 eV, which for an anion's vacancy may come from a change of its charge in the potential, and not from strain.", "For comparison, r²SCAN by the DFT code puts the limiting saddle 0.39 eV above the same form of the vacancy, in the same supercell, where HSE06 has 0.38.", "On the vacancy as r²SCAN had relaxed it, HSE06 found forces of 0.30 eV/Å (rms), and took 1 step, which moved atoms by up to 0.07 Å. On the saddle as r²SCAN had relaxed it, HSE06 found forces of 0.30 eV/Å (rms), and took 1 step, which moved atoms by up to 0.06 Å.", "Of 14 candidate hops, the potential has a finished band for 9. With no correction for the cell's size, it has the limiting hop's top at 0.41 eV. The lowest hops that this calculation left to the potential are one from F1 to F3, of 2.68 Å, with its top at 0.11 eV; one from F4 to F2, of 2.67 Å, at 0.71 eV; one from F1 to F2, of 3.03 Å, at 0.74 eV. Those with no finished band include one from F3 to F2, of 3.79 Å, whose roughly relaxed middle lies at 1.28 eV.", "HSE06's barrier was sought only for the easiest path. In the semilocal functional, the easiest path takes 0.39 eV, and joining hops into one network in all three directions takes 0.86 eV, by a calculation that rests partly on structures which only the potential relaxed.", "In the supercell the potential has 0.41 eV for the saddle that limits its own easiest path, and on the same structures, with no atom moved, a second potential, PET-OMat, has 0.39 eV."]}, "run_times": {"this_property": ["HSE06 single point, 8 runs: from 26 s (20 atoms, 12 k-points) to 81 s (59 atoms, 1 k-point, charged cell) on 16 vCPUs (Intel Xeon), summing to 5.7 min.", "r²SCAN single point, 7 runs: from 12 s to 35 s (both of those: 59 atoms, 1 k-point, charged cell) on 4 vCPUs, summing to 2.6 min.", "The learned potential PET-MAD, relaxations and nudged elastic bands for a vacancy's hops, then single points of the smaller cell in PET-OMat (59 atoms, at least 9 paths, minima and saddles relaxed again with 299 atoms): 12 min on 16 vCPUs (Intel Xeon).", "The learned potential PET-MAD, finite-difference Hessian to precondition DFT's steps, 3 runs (59 atoms): 33 to 48 s each on 4 vCPUs, summing to 1.9 min.", "Together these used 5.1 vCPU-hours."]}}